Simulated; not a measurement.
{"formula": "InN", "space_group": "P6_3mc", "property": "second-order optical susceptibility", "method": {"name": "r²SCAN perturbation theory to third order, for the electrons at low frequency with the ions held", "program": "The DFT code, with our own scripts for the figures over directions", "known_error": "The error of these figures isn't known, since our tests against measurement counted no such run."}, "notes": ["The response has local fields but no excitons, and keeps r²SCAN's own gap, which is about 0.1 eV on its k-mesh, though a mesh can miss the band edges."], "caution": "Some of these results are doubtful; see the notes after them.", "structure": {"cell": {"a": 3.548, "c": 5.722}, "sites": [["In", "2b", "1/3", "2/3", 0], ["N", "2b", "1/3", "2/3", 0.3794]], "relaxed_in": "r²SCAN", "starting_structure": "a measured one from the Crystallography Open Database"}, "values": {"powder_d_pm_per_V": null, "largest_d_with_pump_and_harmonic_polarised_alike_pm_per_V": null}, "ground_state": {"method": "r²SCAN", "program": "dft", "energy_above_hull_meV_per_atom": 0, "magnetic_order": "none"}, "notes_on_the_results": {"notes": ["This run failed a check, so its figures are only in these notes, as calculated, and aren't given as values. In r²SCAN the gap is only 0.07 eV, which is too small for us to rely on a response of third order. In r²SCAN the least direct gap is only 0.07 eV, which is too small for us to rely on a response of third order.", "d = χ⁽²⁾/2 in pm/V, with x along a and z along c: d₃₁ = +10560, d₃₃ = +9984, and symmetry gives the rest.", "Kurtz and Perry's root mean square over orientations, as for a powder, is 12305 pm/V. With the pump and its harmonic polarised alike, d reaches 14734 pm/V, at θ = 47° from z, at any φ.", "The electrons' refractive index at low frequency is 3.466 for light polarised across c and 3.386 along it. Miller's ratio, the powder's d over the cube of the mean susceptibility of 10.8, is 9.691 pm/V.", "The k-points, the basis and the real-space grids leave an error of up to about 18% of the largest entry of χ⁽²⁾. That is the program's own bound, whose part from the k-points was 2 to 25 times the true error in our tests.", "The remaining notes are on the crystal's structure and ground state.", "In r²SCAN, a gap as narrow as this crystal's is often half the real one, or less."]}, "run_times": {"this_property": ["r²SCAN DFPT Raman tensors and χ⁽²⁾ with their ground state, 2 runs (4 atoms, 3,240-point k-mesh for the field's response in a reduced basis): 3.9 min (486 k-points) and 7.5 min (196 k-points) on 16 vCPUs."]}}